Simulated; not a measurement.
{"film": "amorphous Ga–Zn oxide (Ga:Zn = 2:1)", "defect": "an added O₂ molecule", "series": "O₂ molecules in amorphous Ga–Zn oxide (Ga:Zn = 2:1), from site to site", "method": "Plane-wave PAW DFT in our DFT code, at the one k-point (¼, ¼, ¼) and at the film's own fixed lattice. r²SCAN found the structures, with the middle of a smooth cutoff at 330 eV in the searches and then at 540 eV. HSE06, DD-PBE0 and HISS are single points at those structures, at 510 eV. DD-PBE0 has 1/ε∞ = 0.313 of exact exchange, by the film's calculated ε∞, and HISS is a double range-separated hybrid. An even number of electrons was relaxed without spin, and then tested for a lower magnetic state in r²SCAN, but not in the hybrids. \"HSE06, relaxed\" is no single point, but has each structure converged again in HSE06. At each charge DFT relaxed starting structures about the site. Where a first round of those gave a form of the wanted sort, with an even number of electrons, a learned potential proposed more. The lowest form of that sort was taken, which needn't be the lowest in the cell. Where hops were searched, it then settled, step by step, into any lower minimum that it reaches with its charge kept, either over less than 0.2 eV or, if that minimum is no hop away, by a way no higher than its lowest hop. The film wasn't annealed about it. The two added O stay bonded: as a molecule at 0, a superoxide at −1 and a peroxide at −2. Unlike other even forms, the molecule was relaxed with spin, as a triplet, and has to keep at least 1.4 of its spin of 2 on its own atoms. Two separate added O may lie lower, and so may the charge −4, as two oxide ions. The first starts lay within about 3.5 Å of the chosen O, and were followed wherever they relaxed to. No dispersion correction was added, which would lower a molecule's energy in the film. Its turning and rattling are treated as harmonic vibrations, which is crude in a wide void. A formation energy has the Fermi level at the same method's conduction edge, counts O from ½O₂ at rest, and has Kumagai and Oba's correction for a charge's images. A level (q/q′) is the Fermi level at which those charges' lowest forms tie. Unless they say otherwise, levels are counted from the same method's conduction edge in the perfect cell, with its atoms at rest, so a positive one is in the band. The valence edge is that cell's highest filled level, and a level under it means that the holes would rather be in the band. Two charges' forms may lie at different places, and what is calculated from both then includes the energy of that move. The edges are from a 2×2×2 mesh through Γ. Electrons that spread over more than a quarter of the atoms are the band's, and give no value. Atoms' charges and spins, lengths and harmonic wavenumbers are r²SCAN's, the last with all but the defect's own atoms held. A free energy adds the ideal gases, those atoms' modes and an O₂'s spin states, less the chosen O's three modes for each O of the film that those atoms include or replace, and no other change in the film's vibrations or edges. To see whether the glass itself had relaxed, each of r²SCAN's forms was undone and relaxed, which can miss a gain. A form one hop away wasn't, and may include one. It's the end of a hop that was recorded, and others may end lower. In, Ga and Zn count as bonded to O, F or N within 2.65, 2.35 and 2.5 Å, and to Cl within 0.35 more. Two anions are bonded within 2.1 Å, or 2.3 with Cl. A metal's count of O leaves out an added O₂. Its bond to O is broken or made if it passes that length by 0.15 Å on both sides. Coordinates are in Å from the middle of the defect's anions, or from the O that has most of a lone hole, as are a form's distances to the chosen site and to other forms. The film's change leaves out any atom that is added or taken out, with its bonds.", "film's_making": "The film is modelled by 8 cubic, periodic and stoichiometric cells of 168 atoms, with no surface and no hydrogen of their own. A learned potential cooled each from a melt, at 10 K/ps from 1,900 to 700 K, at no pressure. r²SCAN relaxed the cells to zero pressure, though a cube keeps a shear stress of about 1 GPa, and aged them: it put a vacancy (neutral, and +2) or a proton at each O, or a hydride beside each metal atom, relaxed, undid that and relaxed again, and kept any form that was over 0.04 eV lower with no O–O or metal–metal bond. A wider search can still find lower ones. A sputtered or ALD film isn't made so, and its structure may differ.", "known_errors": "At 30 sites of ten such defects in three compositions, r²SCAN's search was repeated with up to twice the starts and other random shakes. Of their 55 forms, 51 kept their energy within 0.05 eV. The other four differed by 0.3 to 0.5 eV (20 to 35% of r²SCAN's mean gap), two each way, so a search can miss a lower form. In cells four times as large, relaxed again in r²SCAN at the lower cutoff and with no new search, 55 formation energies moved by 0.13 eV, and 39 levels by 0.12 (root mean squares; both about 9% of that gap). Those of charged added O, of two holes and of two trapped electrons moved by up to 0.5. At the same structures, 16 r²SCAN levels differed in VASP by 0.04 eV, and 47 formation energies by 0.08 (root mean squares; 3 and 6% of that gap). From each method's conduction edge, 27 two-electron levels of added O, and of N, F or Cl in an O's place, lay on average 0.60 eV higher in r²SCAN than in the RPA with G₀W₀'s edge, and 0.42 higher in HSE06 (20 and 14% of G₀W₀'s gap). DD-PBE0's and HISS's differed from the RPA's by 2 and 4% of it (root mean squares).", "lab_check": "No energy or level of this defect in an amorphous film was compared with a measurement, so those and their trends with composition are unchecked. We found no sound measured energy of a peroxide of In, Ga or Zn. In crystals, the enthalpies of making Li₂O₂, SrO₂ and BaO₂ from their metals' oxides and O₂ were compared with measured ones, at 298 K and with r²SCAN's harmonic modes. HSE06's were too high by 0.29 eV for each added O (a root mean square; 49% of their size), which misses our bar of 0.2 eV, DD-PBE0's by 49%, HISS's by 41% and r²SCAN's by 27%. HSE06's changes between metals were off by 17% of the measured changes, within our bar of 50%. HSE06's gap of amorphous InGaZnO₄ is 21% under measured ones, and DD-PBE0's and HISS's are 8 to 9% over.", "cell": {"atoms": "Ga48 Zn24 O96", "side_Å": 12.83, "film's_density_g/cm³": 5.08}, "site": "cell 1, site 148, an O that was chosen beside its cell's widest void", "cell's_gap_eV": {"r²SCAN": 2.09, "HSE06": 3.31, "DD-PBE0": 4.66, "HISS": 4.27, "HSE06, relaxed": 3.34}, "calculated_static_permittivity_in_the_correction": 10.4, "charges": [{"charge": "0", "starting_structures": "27", "it_is": "a triplet O₂ molecule", "bonds": ["O–O at 1.205 Å"], "its_anions": [{"atom": "O", "its_metals_(and_how_many_O_each_has)": "none", "Bader_charge_e": -0.04, "spin": 0.95}, {"atom": "O", "its_metals_(and_how_many_O_each_has)": "none", "Bader_charge_e": -0.01, "spin": 0.98}], "from_the_chosen_site_Å": 2.91, "film's_change": {"furthest_move": "O by 0.11 Å"}, "atoms_within_3.5_Å_xyz": "O -0.06 0.06 0.60; O 0.06 -0.06 -0.60; O -2.43 1.60 -0.36; O 2.41 -1.71 0.36; O -0.58 -3.10 -0.07; O 0.20 3.15 -0.65; Ga 1.25 -3.00 -0.20; Ga 2.54 -0.83 1.96; O -2.52 -1.55 -1.59; O 2.70 1.86 -0.88; Ga -3.15 0.24 -1.39", "its_own_atoms'_wavenumbers_cm⁻¹": [1608, 131, 123, 94, 76, 58], "formation_energy_eV": {"r²SCAN": -0.09, "HSE06": 0.2, "DD-PBE0": 0.19, "HISS": 0.15, "HSE06, relaxed": 0.2}, "to_add_for_a_free_energy_eV": {"against": "0.2 bar of O₂", "100 °C": 0.56, "250 °C": 0.76}}, {"charge": "−1", "starting_structures": "14", "it_is": "a superoxide ion", "bonds": ["O–O at 1.319 Å"], "its_anions": [{"atom": "O", "its_metals_(and_how_many_O_each_has)": "Ga at 2.07 Å (4 O)", "Bader_charge_e": -0.38, "spin": 0.47}, {"atom": "O", "its_metals_(and_how_many_O_each_has)": "Ga at 2.08 Å (4 O)", "Bader_charge_e": -0.36, "spin": 0.49}], "from_the_chosen_site_Å": 2.23, "film's_change": {"furthest_move": "O by 0.45 Å", "bonds_broken": "1 Zn–O"}, "atoms_within_3.5_Å_xyz": "O 0.25 0.39 0.47; O -0.25 -0.39 -0.47; Ga 0.54 -2.31 -0.51; Ga 1.87 -0.33 1.54; O 2.07 -1.62 0.23; O 0.17 -2.15 2.34; O -1.23 -2.93 -0.46; O 0.96 0.51 3.03; O 2.19 2.30 -1.20", "its_own_atoms'_wavenumbers_cm⁻¹": [1198, 477, 316, 239, 167, 120], "highest_filled_Kohn–Sham_level,_where_it's_over_the_valence_edge_and_lies_at_the_defect,_from_the_conduction_edge_eV": {"r²SCAN": -1.35, "HSE06": -2.63, "DD-PBE0": -4.0, "HISS": -3.7, "HSE06, relaxed": -2.53}, "formation_energy_eV": {"r²SCAN": -0.7, "HSE06": -0.65, "DD-PBE0": -1.2, "HISS": -1.08, "HSE06, relaxed": -0.68}, "of_which_the_images'_correction_in_r²SCAN_eV": 0.15, "to_add_for_a_free_energy_eV": {"against": "0.2 bar of O₂", "100 °C": 0.7}}, {"charge": "−2", "starting_structures": "40", "it_is": "a peroxide ion", "bonds": ["O–O at 1.476 Å"], "its_anions": [{"atom": "O", "its_metals_(and_how_many_O_each_has)": "Ga at 1.92 Å (4 O)", "Bader_charge_e": -0.66}, {"atom": "O", "its_metals_(and_how_many_O_each_has)": "Zn at 2.00 Å (3 O), Ga at 2.05 Å (4 O)", "Bader_charge_e": -0.75}], "from_the_chosen_site_Å": 2.93, "film's_change": {"furthest_move": "Zn by 1.11 Å", "move_over_0.5_Å": "1 Zn", "bonds_broken": "1 Zn–O", "bonds_made": "1 Zn–O"}, "atoms_within_3.5_Å_xyz": "O 0.54 -0.10 -0.50; O -0.54 0.10 0.50; Ga 2.24 -0.41 0.34; Zn -1.73 1.60 -0.05; Ga 0.11 -0.77 2.23; O 1.58 0.37 2.06; O 0.60 -2.32 1.24; O 2.48 -1.61 -1.09; Ga 1.08 -2.60 -1.64; Ga -2.78 -0.92 1.47; O -1.59 -0.55 2.82; O -0.74 -2.88 -1.55; O 1.90 2.77 0.36; Zn -1.01 -3.20 0.44; O -2.30 1.66 -1.87; Ga 1.51 2.25 2.10; O -3.32 0.66 0.75; O -2.67 -2.22 0.16", "its_own_atoms'_wavenumbers_cm⁻¹": [882, 527, 456, 299, 274, 192], "highest_filled_Kohn–Sham_level,_where_it's_over_the_valence_edge_and_lies_at_the_defect,_from_the_conduction_edge_eV": {"r²SCAN": -0.68, "HSE06": -1.92, "DD-PBE0": -3.29, "HISS": -2.98, "HSE06, relaxed": -1.78}, "formation_energy_eV": {"r²SCAN": -0.97, "HSE06": -1.09, "DD-PBE0": -2.16, "HISS": -1.86, "HSE06, relaxed": -1.15}, "of_which_the_images'_correction_in_r²SCAN_eV": 0.57, "to_add_for_a_free_energy_eV": {"against": "0.2 bar of O₂", "100 °C": 0.76}}], "between_the_charges'_forms_in_r²SCAN_Å": {"0 and −1": 0.7, "0 and −2": 1.5, "−1 and −2": 1.3}, "levels_from_the_conduction_edge_eV": {"(0/−2)": {"r²SCAN": -0.44, "HSE06": -0.65, "DD-PBE0": -1.17, "HISS": -1.01, "HSE06, relaxed": -0.68}, "(0/−1)": {"r²SCAN": -0.61, "HSE06": -0.85, "DD-PBE0": -1.39, "HISS": -1.23, "HSE06, relaxed": -0.88}, "(−1/−2)": {"r²SCAN": -0.27, "HSE06": -0.45, "DD-PBE0": -0.96, "HISS": -0.78, "HSE06, relaxed": -0.48}}, "correlation_energy_U,_the_second_electron's_level_less_the_first's_eV": {"r²SCAN": 0.34, "HSE06": 0.41, "DD-PBE0": 0.43, "HISS": 0.45, "HSE06, relaxed": 0.41}, "stablest_of_these_charges_at_the_conduction_edge,_before_any_hop": {"r²SCAN": "−2", "HSE06": "−2", "DD-PBE0": "−2", "HISS": "−2", "HSE06, relaxed": "−2"}, "those_methods_agree_on_it": true, "note_on_the_runs": "A run of rough relaxations has up to four, with the time of all and the steps of the longest.", "run_times": ["rough r²SCAN relaxations of a search, in our DFT code, 7 runs (170 atoms): 473 to 1,834 s each on 8 vCPUs (AMD EPYC, Intel Xeon).", "rough r²SCAN relaxations of a search, in our DFT code, 27 runs (168 to 170 atoms): 103 to 2,292 s each on 4 vCPUs (AMD EPYC, Intel Xeon).", "relaxations with a learned potential, and not DFT, 2 runs (170 atoms): 5 to 7 s each on one shared H100.", "r²SCAN relaxation and single point, in our DFT code (170 atoms): 366 s on 16 vCPUs (AMD EPYC).", "single points in HSE06, DD-PBE0, HISS, with the search for lower states, in our DFT code, 3 runs (170 atoms): 37 to 150 s each on one H100.", "HSE06 relaxation and single point, in our DFT code, 3 runs (170 atoms): 21 to 53 s each on one H100.", "r²SCAN force constants by finite differences, in our DFT code, 4 runs (168 to 170 atoms): 236 to 862 s each on 8 vCPUs (AMD EPYC).", "r²SCAN relaxation and single point, in our DFT code, 2 runs (170 atoms): 224 to 600 s each on 8 vCPUs (AMD EPYC, Intel Xeon).", "the molecule O₂ in each method, in our DFT code (2 atoms): 43 s on one H200.", "rough r²SCAN relaxations of a search, in our DFT code (168 atoms): 7 s on one H200.", "r²SCAN relaxation and single point, in our DFT code (168 atoms): 11 s on one H200.", "single points in HSE06, DD-PBE0, HISS, with the search for lower states, in our DFT code (168 atoms): 36 s on one H200.", "HSE06 relaxation and single point, in our DFT code (168 atoms): 18 s on one H200.", "single points in r²SCAN, HSE06, DD-PBE0, HISS, with the search for lower states, in our DFT code (168 atoms): 130 s on one H200.", "single points in HSE06, with the search for lower states, in our DFT code (168 atoms): 34 s on one H200."]}